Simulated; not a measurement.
{"material": "amorphous SiO₂/largely crystalline HfO₂ with an oxide layer of Ce", "family": "dipole layers between amorphous silica and largely crystalline hafnia", "design": {"dopant": "Ce", "codopant": null, "share": 50}, "added_cations_1e14_per_cm2": {"Ce": 7.26}, "method": "Learned potentials made this structure. NEP89 quenched the two films, and PET-MAD relaxed them, and then, with every mass set to 25 u, melted the middle of the stack at 5000 K, held it at 3200 K for 4.5 ps, cooled it to 1400 K in 9 ps and then to 100 K, and relaxed it. r²SCAN at 500 eV (PAW, Γ point, dipole correction) then relaxed it for up to 12 steps, towards 0.12 eV/Å. Atoms tagged 0 stayed where the potentials put them, and those tagged 2 moved as one body. The undoped stacks' and crystalline oxides' values were calculated beforehand in the DFT code, with the same PAW files. A threshold shift is the vacuum step of a blank, which is the same stack with a layer of HfO₂, less this stack's.", "check_against_measurements": "This method missed its check: for six elements, differences between mean shifts were 0.32 V off, where 0.25 was allowed and predicting no change gives 0.44. That supports a large change's direction, and not its size. The other quantities are unchecked. No measured shift was compared for Ce.", "limits": "There is no silicon channel, gate metal or fixed charge, and the layer was put at the interface by hand. The potentials have no explicit long-range electrostatics. PET-MAD's energies favour large dipoles more than r²SCAN's do, so it probably exaggerates differences between layers. The slab's free faces can set its gap. The melt's height is fixed by an assumed volume for each oxide, which the added thickness mostly repeats.", "note": "This is one small glass. Its step scatters from glass to glass by 0.6 to 1.2 V, depending on the layer, so only the mean of many is a prediction. A state's shares are as the DFT code divides it among the atoms, and another division would give other shares.", "zero_of_the_shifts": "The blank only adds HfO₂ to HfO₂, which should shift nothing, yet its vacuum step lies 0.26 ± 0.05 V from that of the stack with no layer, for an unknown cause. So the zero of these shifts is unsure by about that much, and those from the blank were mostly more negative than the measured ones.", "threshold_shift_of_all_cells_V": {"mean": -0.481, "standard_error": 0.057, "cells": 124, "mean_from_the_stack_with_no_layer": -0.22}, "r2SCAN": {"vacuum_step_hafnia_less_silica_eV": -0.848, "slab_gap_eV": 1.442, "highest_filled_state_shares": {"O": 0.94, "Si": 0.0, "Hf": 0.04, "Ce": 0.02}, "lowest_empty_state_shares": {"O": 0.04, "Si": 0.0, "Hf": 0.0, "Ce": 0.96}, "threshold_shift_V": -1.007, "largest_force_left_eV_per_angstrom": 0.105, "dopants": {"Ce": {"effective_coordination_number": 5.31, "oxygen_bond_angstrom": 2.238, "share_of_its_oxygens_on_Si": 0.56, "share_of_its_oxygens_on_Hf": 0.56}}, "Si_O_Si_bridges": 36, "oxygens_on_one_Si": 24, "O_O_bonds": 0}, "structure_from_the_learned_potentials": {"cell_angstrom": [10.5, 10.5, 29.0], "elements": "O O O O O O O O O O Si O O Si O Si O Si Si Si O O Si O Si Si O O O O O O O O O Si Si Si Si O O O O Si Si Si Si O O O O O O Si O Si Si Si O Si Si O O O Si O O O O O O O Hf O O Hf O O O Hf Hf O Hf O Hf Hf Hf Hf O Hf O O Hf O O O Hf Hf Hf O O O O O O O O O O O O Hf Hf O Hf Hf O O O Hf O O Hf O O O O O Hf O O O O O O Hf O O Hf O O O O Hf Ce O O Ce O Ce O O Ce O O Ce O O Ce Ce O O O O O O Ce O", "tags": "000000101001100110010111001110000001011111110011010100101011101010111111111211222211112211212122112222211112221211221211111121212122122122112222111111111111111111111111", "positions_angstrom": [[5.554, 1.892, 6.009], [6.562, 4.452, 5.501], [10.26, 9.547, 7.446], [0.335, 1.472, 8.565], [4.855, 10.169, 7.373], [3.696, 0.195, 5.033], [0.306, 4.862, 12.414], [0.95, 10.071, 5.12], [6.745, 8.45, 17.716], [6.982, 8.707, 7.474], [5.445, 3.518, 6.303], [2.778, 6.986, 12.732], [3.618, 1.257, 11.923], [2.313, 3.588, 5.937], [0.058, 5.784, 7.712], [3.552, 7.229, 9.438], [6.385, 10.237, 15.669], [0.138, 5.9, 6.097], [1.889, 1.726, 8.169], [3.431, 8.35, 12.07], [4.656, 7.613, 8.278], [2.252, 6.696, 8.648], [3.841, 4.38, 16.585], [1.051, 4.596, 9.834], [2.177, 0.62, 5.493], [10.296, 10.442, 8.775], [7.965, 3.451, 9.176], [1.868, 2.944, 11.627], [9.863, 2.815, 10.878], [8.821, 9.131, 5.416], [3.919, 3.954, 5.845], [5.776, 3.847, 7.893], [0.394, 7.495, 5.748], [2.238, 0.575, 7.101], [6.264, 9.827, 5.233], [9.788, 9.142, 13.459], [7.304, 8.705, 5.861], [3.286, 2.423, 10.895], [0.857, 5.999, 9.07], [5.993, 0.559, 13.135], [8.822, 0.68, 9.37], [7.569, 1.733, 11.318], [2.762, 9.494, 13.048], [2.102, 8.662, 17.101], [7.601, 5.665, 5.943], [6.919, 4.729, 8.697], [8.545, 2.2, 10.086], [4.026, 6.067, 10.434], [7.612, 5.646, 7.566], [1.222, 7.454, 16.461], [9.173, 5.46, 5.497], [0.005, 8.29, 12.221], [2.057, 3.175, 7.484], [10.387, 9.056, 5.904], [0.354, 9.542, 9.968], [5.102, 0.3, 5.889], [5.11, 5.062, 11.077], [5.566, 8.991, 8.239], [1.198, 10.047, 17.238], [10.012, 8.309, 10.674], [0.562, 3.859, 11.19], [7.103, 7.134, 5.406], [3.115, 8.424, 10.461], [1.957, 2.213, 5.07], [7.244, 9.765, 16.932], [1.336, 4.87, 5.587], [5.755, 9.587, 9.696], [6.391, 5.328, 10.073], [5.129, 7.514, 14.829], [10.472, 6.922, 10.029], [2.883, 1.797, 9.445], [5.036, 8.59, 12.286], [2.762, 1.084, 16.696], [8.35, 7.188, 20.412], [7.944, 9.654, 20.088], [1.342, 7.238, 22.435], [9.98, 8.055, 18.562], [9.589, 3.059, 17.619], [8.342, 5.872, 23.911], [10.092, 4.573, 23.54], [4.844, 1.988, 22.438], [4.844, 5.869, 23.907], [10.052, 2.812, 19.63], [9.462, 5.727, 17.672], [3.22, 2.632, 19.389], [9.512, 7.386, 16.47], [6.59, 9.821, 23.537], [6.595, 4.576, 23.538], [5.256, 4.934, 16.06], [6.598, 8.001, 19.629], [6.59, 8.349, 22.145], [3.085, 5.307, 17.761], [1.341, 1.987, 22.439], [1.35, 6.821, 20.338], [1.341, 8.678, 23.96], [8.34, 0.62, 23.914], [9.948, 6.144, 19.675], [9.999, 9.591, 19.893], [10.09, 9.823, 23.538], [3.093, 3.098, 22.153], [10.092, 3.099, 22.152], [8.339, 8.678, 23.957], [4.845, 3.429, 23.964], [10.398, 5.402, 15.303], [1.382, 9.601, 20.437], [4.604, 7.354, 20.313], [0.755, 4.561, 19.243], [4.838, 0.619, 23.91], [10.092, 8.348, 22.148], [3.092, 8.35, 22.148], [5.358, 9.71, 19.867], [8.341, 7.237, 22.432], [3.141, 6.122, 19.663], [7.342, 0.594, 17.857], [4.841, 7.237, 22.433], [3.093, 4.573, 23.54], [1.441, 2.281, 20.391], [1.343, 5.868, 23.908], [10.013, 7.959, 14.552], [6.58, 4.401, 19.952], [10.02, 0.81, 18.92], [8.777, 9.383, 16.436], [6.12, 5.872, 14.5], [5.552, 5.37, 12.586], [8.343, 3.43, 23.964], [4.23, 4.399, 19.906], [10.089, 5.82, 21.952], [3.283, 9.429, 16.255], [8.342, 1.986, 22.439], [8.682, 4.472, 19.999], [1.341, 3.426, 23.967], [3.084, 0.571, 21.953], [1.199, 1.696, 15.499], [3.092, 5.822, 21.953], [10.088, 0.57, 21.954], [3.275, 9.569, 19.978], [4.841, 8.677, 23.961], [6.589, 0.571, 21.953], [6.702, 0.774, 19.756], [8.228, 2.009, 20.378], [1.339, 0.618, 23.912], [6.594, 5.821, 21.95], [6.595, 3.1, 22.15], [3.09, 9.824, 23.538], [6.912, 9.848, 11.393], [3.31, 0.637, 18.725], [3.997, 2.865, 17.254], [1.132, 6.277, 13.84], [7.781, 6.352, 15.62], [0.916, 4.427, 16.994], [8.265, 9.57, 13.147], [2.648, 4.464, 15.458], [9.944, 0.935, 16.681], [6.477, 6.024, 18.984], [2.852, 8.172, 18.5], [7.366, 1.942, 13.693], [8.529, 2.0, 15.462], [0.091, 0.014, 13.745], [2.009, 1.055, 13.406], [4.789, 9.531, 14.483], [3.62, 1.081, 14.835], [4.428, 3.577, 10.87], [7.055, 3.904, 14.479], [5.026, 1.976, 20.29], [1.657, 2.492, 17.872], [8.437, 8.532, 10.564], [7.77, 4.172, 16.696], [6.732, 3.348, 18.284]]}, "structure_after_r2SCAN": {"cell_angstrom": [10.5, 10.5, 29.0], "elements": "O O O O O O O O O O Si O O Si O Si O Si Si Si O O Si O Si Si O O O O O O O O O Si Si Si Si O O O O Si Si Si Si O O O O O O Si O Si Si Si O Si Si O O O Si O O O O O O O Hf O O Hf O O O Hf Hf O Hf O Hf Hf Hf Hf O Hf O O Hf O O O Hf Hf Hf O O O O O O O O O O O O Hf Hf O Hf Hf O O O Hf O O Hf O O O O O Hf O O O O O O Hf O O Hf O O O O Hf Ce O O Ce O Ce O O Ce O O Ce O O Ce Ce O O O O O O Ce O", "tags": "000000101001100110010111001110000001011111110011010100101011101010111111111211222211112211212122112222211112221211221211111121212122122122112222111111111111111111111111", "positions_angstrom": [[5.554, 1.892, 6.009], [6.562, 4.452, 5.501], [10.26, 9.547, 7.446], [0.335, 1.472, 8.565], [4.855, 10.169, 7.373], [3.696, 0.195, 5.033], [0.28, 4.814, 12.345], [0.95, 10.071, 5.12], [6.946, 8.226, 17.601], [6.982, 8.707, 7.474], [5.445, 3.518, 6.303], [2.87, 6.945, 12.716], [3.738, 1.297, 11.916], [2.313, 3.588, 5.937], [0.058, 5.784, 7.712], [3.585, 7.172, 9.43], [6.742, 10.041, 15.489], [0.138, 5.9, 6.097], [1.889, 1.726, 8.169], [3.546, 8.276, 12.008], [4.656, 7.613, 8.278], [2.339, 6.544, 8.621], [4.135, 4.098, 16.637], [1.021, 4.502, 9.786], [2.177, 0.62, 5.493], [10.296, 10.442, 8.775], [7.942, 3.418, 9.207], [1.896, 2.905, 11.616], [9.872, 2.724, 10.881], [8.821, 9.131, 5.416], [3.919, 3.954, 5.845], [5.776, 3.847, 7.893], [0.394, 7.495, 5.748], [2.238, 0.575, 7.101], [6.264, 9.827, 5.233], [9.95, 9.125, 13.527], [7.304, 8.705, 5.861], [3.317, 2.418, 10.866], [0.911, 5.93, 9.053], [6.047, 0.279, 13.044], [8.821, 0.631, 9.385], [7.573, 1.649, 11.344], [2.969, 9.45, 13.003], [2.381, 8.473, 17.023], [7.601, 5.665, 5.943], [6.919, 4.729, 8.697], [8.521, 2.16, 10.114], [4.092, 6.073, 10.484], [7.612, 5.646, 7.566], [1.442, 7.383, 16.259], [9.173, 5.46, 5.497], [0.211, 8.391, 12.229], [2.057, 3.175, 7.484], [10.387, 9.056, 5.904], [0.438, 9.568, 9.945], [5.102, 0.3, 5.889], [5.165, 5.021, 11.074], [5.566, 8.991, 8.239], [1.532, 9.884, 17.176], [10.183, 8.313, 10.686], [0.567, 3.775, 11.158], [7.103, 7.134, 5.406], [3.119, 8.382, 10.428], [1.957, 2.213, 5.07], [7.49, 9.537, 16.83], [1.336, 4.87, 5.587], [5.767, 9.589, 9.69], [6.428, 5.352, 10.068], [5.5, 7.279, 14.78], [10.693, 6.918, 10.095], [2.885, 1.761, 9.442], [5.16, 8.397, 12.195], [3.081, 0.884, 16.728], [8.615, 6.918, 20.334], [8.192, 9.374, 19.967], [1.603, 6.945, 22.368], [10.271, 7.782, 18.481], [9.872, 2.789, 17.529], [8.603, 5.58, 23.844], [10.354, 4.28, 23.473], [5.106, 1.696, 22.371], [5.106, 5.577, 23.84], [10.312, 2.523, 19.548], [9.71, 5.461, 17.604], [3.493, 2.375, 19.43], [9.798, 7.132, 16.446], [6.852, 9.529, 23.47], [6.856, 4.284, 23.471], [5.523, 4.744, 16.152], [6.859, 7.738, 19.525], [6.852, 8.057, 22.078], [3.313, 5.038, 17.737], [1.602, 1.695, 22.372], [1.603, 6.546, 20.278], [1.602, 8.385, 23.893], [8.601, 0.327, 23.848], [10.21, 5.849, 19.61], [10.259, 9.324, 19.821], [10.351, 9.531, 23.471], [3.354, 2.806, 22.087], [10.354, 2.807, 22.085], [8.6, 8.386, 23.89], [5.107, 3.137, 23.897], [10.718, 5.304, 15.272], [1.632, 9.328, 20.393], [4.874, 7.062, 20.231], [1.007, 4.281, 19.15], [5.1, 0.327, 23.843], [10.354, 8.056, 22.081], [3.353, 8.058, 22.081], [5.616, 9.432, 19.815], [8.603, 6.945, 22.366], [3.39, 5.856, 19.62], [7.519, 0.355, 17.763], [5.102, 6.945, 22.366], [3.354, 4.28, 23.473], [1.68, 1.996, 20.342], [1.604, 5.576, 23.841], [9.924, 7.748, 14.42], [6.823, 4.151, 19.949], [10.275, 0.524, 18.824], [9.048, 9.146, 16.433], [6.344, 5.553, 14.493], [5.662, 5.191, 12.586], [8.604, 3.138, 23.898], [4.519, 4.151, 19.873], [10.351, 5.528, 21.885], [3.622, 9.196, 16.232], [8.604, 1.694, 22.373], [8.941, 4.183, 19.914], [1.603, 3.134, 23.9], [3.346, 0.279, 21.886], [1.512, 1.639, 15.53], [3.353, 5.53, 21.887], [10.349, 0.278, 21.888], [3.527, 9.293, 19.937], [5.103, 8.385, 23.894], [6.85, 0.279, 21.887], [6.954, 0.506, 19.686], [8.496, 1.71, 20.313], [1.6, 0.326, 23.845], [6.855, 5.529, 21.883], [6.856, 2.807, 22.084], [3.352, 9.532, 23.471], [7.036, 9.786, 11.305], [3.598, 0.384, 18.72], [4.336, 2.601, 17.325], [1.11, 6.302, 13.67], [8.022, 5.992, 15.596], [1.195, 4.067, 16.865], [8.558, 9.82, 13.094], [2.989, 4.047, 15.482], [10.235, 0.672, 16.557], [6.786, 5.728, 18.887], [3.064, 7.925, 18.426], [7.454, 1.579, 13.826], [8.844, 1.779, 15.367], [0.399, -0.235, 14.152], [2.274, 0.999, 13.483], [5.006, 9.252, 14.426], [3.902, 0.882, 14.857], [4.44, 3.578, 10.777], [7.149, 3.576, 14.558], [5.294, 1.708, 20.256], [1.974, 2.246, 17.889], [8.596, 8.435, 10.607], [7.985, 3.987, 16.771], [6.976, 3.053, 18.298]]}, "run_times": ["melt and quench of 2 cells with the learned potential PET-MAD, 64 runs (168 atoms): 2,114 to 5,692 s each on 4 vCPUs (AMD EPYC, Intel Xeon).", "r²SCAN relaxation, 128 runs (168 atoms): 595 to 18,327 s each on 16 vCPUs (AMD EPYC, Intel Xeon).", "HSE06 single point, 4 runs (168 atoms): 548 to 1,435 s each on 16 vCPUs (AMD EPYC, Intel Xeon)."]}